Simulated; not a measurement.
{"formula": "FeC6N2H4Br2", "space_group": "Pmc2_1", "property": "Bader charges", "method": {"name": "r²SCAN+rVV10, with Bader's analysis of the density", "program": "our DFT code", "known_error": "In our tests on over 100 crystals, our DFT code's and VASP's mean charges of an element differed by 0.01 e in the median, and by about 0.3 e at most, in perchlorates, where our DFT code's match a calculation with all the electrons."}, "notes": ["Sites are numbered by element in the order of the structure's list, and are given only where an element's atoms differ by 0.05 e or more.", "A Bader charge is not an oxidation state: in a salt it's usually smaller, and in an alloy it also counts how the atoms share the space.", "Our own script averages the atoms' charges, and gives any maximum of the density on a bond between two like atoms of a non-metal or metalloid to those atoms.", "The remaining notes are on the crystal's structure and ground state.", "Without a U, the gap in r²SCAN+rVV10 of a compound with moments on an open d shell can be several times too narrow.", "r²SCAN+rVV10 can choose the wrong magnetic order, or give one to a crystal that really has none."], "structure": {"cell": {"a": 3.69, "b": 7.181, "c": 16.145}, "sites": [["Fe", "2a", 0, 0.1024, 0], ["C", "2a", 0, 0.1438, 0.3351], ["C", "2a", 0, 0.1616, 0.1857], ["C", "2a", 0, 0.2525, 0.2621], ["C", "2a", 0, 0.4476, 0.2646], ["C", "2a", 0, 0.4412, 0.1161], ["C", "2a", 0, 0.4592, 0.6898], ["N", "2a", 0, 0.0512, 0.3936], ["N", "2a", 0, 0.2538, 0.1139], ["H", "2a", 0, 0.0113, 0.1821], ["H", "2a", 0, 0.3088, 0.6872], ["H", "2a", 0, 0.488, 0.5569], ["H", "2a", 0, 0.521, 0.3232], ["Br", "2b", 0.5, 0.1222, 0.5585], ["Br", "2b", 0.5, 0.322, 0.9398]], "relaxed_in": "r²SCAN+rVV10", "starting_structure": "a measured one from the Crystallography Open Database"}, "values": {"mean_charges_e": {"Fe": 1.35, "C": 0.36, "N": -1.34, "H": 0.11, "Br": -0.63}, "charges_of_unlike_sites_e": {"C1": 0.94, "C2": 0.59, "C3": 0.1, "C4": -0.01, "C5": 0.52, "C6": 0.01}, "mean_basin_volumes_Å3": {"Fe": 10.5, "C": 10.7, "N": 16.1, "H": 6.0, "Br": 36.0}}, "ground_state": {"method": "r²SCAN+rVV10", "program": "our DFT code", "energy_above_hull_meV_per_atom": 243, "magnetic_order": "antiferromagnetic"}, "notes_on_the_results": {"notes": ["The basins leave out 5% of the cell, where the density is under 0.001 electrons per bohr³."]}, "run_times": {"this_property": ["Our DFT code, r²SCAN+rVV10 single point with Bader charges (60 atoms, 48 k-points, spin-polarised): 1.9 min on 16 vCPUs (AMD EPYC)."]}}